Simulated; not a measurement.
{"formula": "AgIBr5", "space_group": "P-1", "property": "plasma frequency and Fermi velocity", "method": {"name": "r²SCAN+rVV10", "program": "The DFT code and BoltzTraP2 26.3.1", "known_error": "In our tests on 28 metals, its plasma frequencies missed the measured ones by 13% in the median and were mostly too high, most of all in the magnets Fe and FeSn, at 1.7 and 2.6 times the measured."}, "notes": ["BoltzTraP2 interpolated the bands from 5018 irreducible k-points. The sums over the Fermi surface are at 300 K, without spin–orbit coupling. The plasma frequency is Drude's, unscreened. All electrons are taken to have one mean free path λ, which isn't calculated. Correlations that make electrons heavier are left out."], "caution": "Some of these results are doubtful; see the notes after them.", "values": {"plasma_frequency_eV": 0.46, "rms_fermi_velocity_1e5_m_per_s": 1.61, "resistivity_times_mean_free_path_1e-16_ohm_m2": 420, "lowest_plasma_frequency_eV": 0.13, "highest_plasma_frequency_eV": 0.76, "resistivity_times_mean_free_path_along_best_axis_1e-16_ohm_m2": 159, "resistivity_times_mean_free_path_along_worst_axis_1e-16_ohm_m2": null}, "structure": {"cell": {"a": 7.644, "b": 8.478, "c": 8.677, "alpha": 112.73, "beta": 107.77, "gamma": 97.11}, "sites": [["Ag", "1a", 0, 0, 0], ["Ag", "1g", 0, 0.5, 0.5], ["I", "2i", 0.2777, 0.1198, 0.548], ["Br", "2i", 0.0471, 0.6977, 0.8377], ["Br", "2i", 0.1996, 0.7654, 0.4195], ["Br", "2i", 0.2662, 0.1695, 0.8581], ["Br", "2i", 0.3534, 0.4757, 0.6518], ["Br", "2i", 0.336, 0.0831, 0.2286]], "relaxed_in": "r²SCAN+rVV10", "starting_structure": "a calculated one from the Alexandria database"}, "ground_state": {"method": "r²SCAN+rVV10", "program": "dft", "energy_above_hull_meV_per_atom": 46, "magnetic_order": "none"}, "notes_on_the_results": {"notes": ["The plasma frequency is 0.76 eV at 7° from [011], 0.18 at 8° from [101] and 0.13 at 15° from [110], with a root mean square of 0.46. On their own k-mesh, these sums have 0.10 states per eV and atom at the Fermi level.", "The resistivity times λ is 159 × 10⁻¹⁶ Ω m² at 7° from [011], 1800 at 12° from [101] and 3300 at 18° from [110], with a harmonic mean of 420. A product of over 999 isn't given as a value, since it is only rough, and the k-mesh's noise can make it far too low.", "A plasma frequency under 0.2 eV may be mostly the k-mesh's noise.", "In this method it has few carriers, whose number rests on a slight overlap of the bands, so these figures are only rough.", "The remaining notes are on the crystal's structure and ground state.", "The crystal's relaxation moved far from the starting structure.", "The ground state's bands, in r²SCAN+rVV10, touch or overlap only slightly, and that functional can close a real gap."]}, "run_times": {"this_property": ["r²SCAN+rVV10 single point with band energies, 14 runs (14 atoms, 100 k-points): from 30 s (bands at 226 k-points) to 83 s (bands at 1,004 k-points) on 16 vCPUs, summing to 11 min.", "BoltzTraP2, band interpolation and Boltzmann transport, 4 runs (14 atoms, 2 bands): from 1 s (92 irreducible k-points) to 13 s (1,906 irreducible k-points) on 4 vCPUs (AMD EPYC), summing to 19 s.", "BoltzTraP2, band interpolation and Boltzmann transport (14 atoms, 2 bands, 5,018 irreducible k-points): 47 s on 32 vCPUs (Intel Xeon).", "Together these used 3.4 vCPU-hours."]}}